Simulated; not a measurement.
{"step": "Ta(CH3)3Cl2* + AlCl3* → Ta(CH3)3Cl* + AlCl4*", "face": "Al₃Ta(110)", "about": "Part of a network of reactions for the thermal atomic layer deposition of Al3Ta on itself. The slab was cut from the crystal at rev-vdW-DF2's lattice (a = 3.846, c = 8.550 Å), and is 8.1 Å thick, with its lowest 57% of atoms held and Al outermost. In rev-vdW-DF2 it had the lowest surface energy of 23 endings of 9 low-index faces that aren't polar, each in its smallest cell, at chemical potentials midway between those of the film's equilibria with its two neighbouring solids. In rev-vdW-DF2's tests of this slab with Cl, CO and an adatom, a finer k-mesh than the energies' moved an energy of adsorption by up to 0.01 eV (0.7%), a wider cell (where the site was the same) by 0.01 eV (0.6%), and more held layers by 0.04 eV (2.3%), where the percentages are of those energies' mean size.", "method": "Plane-wave PAW DFT in our DFT code. rev-vdW-DF2 made the structures and vibrations, from starts that learned potentials proposed, and r²SCAN+rVV10, optB88-vdW and RPBE are single points on those structures. optB88-vdW is close kin to rev-vdW-DF2, so their agreement shows little, and RPBE has no dispersion, so it binds large fragments too weakly. A star marks what is adsorbed. Each fragment is alone in its cell on a clean face, where a film that grows is crowded and rough. Energies are electronic, with no zero-point energy unless they say so. The slab is Al88Ta24, with its lowest 64 atoms held, in a cell of 1.86 nm² by 27.5 Å, with a dipole correction. Its k-mesh is 2×2 shifted for structures and 3×3 shifted for energies, which are extrapolated from a Gaussian smearing of 0.2 eV. Each energy had a search for lower electronic states. rev-vdW-DF2's also tested for a magnet, and the other methods have spin only where it found one. Wavenumbers are with the slab held still, so by the reduced mass the stretch of a bond to one of its atoms is too low, by up to about half where that atom is much the lighter. Reactants and products are each at their lowest found, and apart, from runs that aren't among those timed here. For a metal complex that any cycle doses, a whole silane, H2, O2, O3 and N2O, that is only among the forms in which it lands from the gas. Atoms count as bonded within 1.22 times the sum of their covalent radii plus 0.1 Å, and hollows of different stacking aren't told apart.", "search": "The learned potential PET-MAD began 18 scans and 40 guesses with the bonds half made, and refined the lowest, which it also tried at 24 other places. Another learned potential climbed from 32 copies of the lowest tops. DFT tried 3 of the lowest paths, and a lower one may exist. Moves between sites and conformers are taken to be faster than the step. One calculator jumped between all these structures, which is the likely cause of any warning on its trajectory's energy.", "known_errors": ["Against 15 barriers of small molecules on Ru, Rh, Ir and NiAl, derived from measurements (three are those of functionals that match molecular beams, one of them RPBE), the mean absolute error was 0.41 eV (46% of the mean size) in rev-vdW-DF2, 0.50 (55%) in r²SCAN+rVV10, 0.35 (39%) in optB88-vdW and 0.16 (18%) in RPBE. On average rev-vdW-DF2 put the 7 from the gas 0.56 eV (77%) too low, the 5 splittings on the surface 0.29 eV (31%) too low and the 3 recombinations 0.28 eV (22%) too high. In rev-vdW-DF2, 29 differences between them of over 0.2 eV (0.87 on average) were 58% off, and 86% had the right sign. So rev-vdW-DF2 missed our pass mark (0.2 eV and 25%, with differences under 50% off and 85% right in sign). RPBE met it. Trends between faces are barely tested. No measured case had a halogen, a precursor or a large ligand, or was on Mo or a silicide.", "In all 26 whole reactions that were checked against tabulated enthalpies (of metal halides, carbonyls and RuO₄), all four methods put the way from the gaseous precursor to the film too far uphill, by a mean 1.6 to 1.9 eV a molecule (47% to 57% of the mean size). Their spread doesn't show this error, and how it's shared among the steps is unknown.", "A random 162 steps were searched again on PET-MAD alone, about three times as hard and from another seed. In rev-vdW-DF2 its top was over 0.1 eV lower (about 14% of a typical barrier) in 24, and that much higher in 11. Only 10 of the lower ones were converged saddles that lead to the products, and those were at most 0.5 eV lower.", "As a test of the program alone, VASP made r²SCAN+rVV10 single points on the same structures for 1099 steps of smaller fragments without spin. Its barriers differed from our DFT code's by a mean 0.004 eV (0.6% of their mean size), and by at most 0.03."], "outcome": "The top is a saddle that was converged on DFT's forces, with a negative curvature along its mode. DFT relaxations from its two sides gave the structures before and after it. Those could stop at 0.05 eV/Å, so either may be a shelf and no true minimum.", "top_above_the_reactants_eV": {"r²SCAN+rVV10": 0.59, "optB88-vdW": 0.48, "RPBE": 1.1}, "reaction_energy_eV": {"rev-vdW-DF2": -1.65, "r²SCAN+rVV10": -1.67, "optB88-vdW": -1.46, "RPBE": -0.7, "range": "0.97 eV, 71% of their mean size (0.21 eV without RPBE)", "signs": "agree"}, "rates": {"about": "By transition-state theory, at kT/h over the highest in free energy of the top and the two sides, with no tunnelling, diffusion or count of equivalent paths. Where two fragments meet, a constant is per site, and is to be multiplied by both coverages. The adsorbate's atoms vibrate harmonically on a rigid slab, with imaginary modes and those under 50 cm⁻¹ raised to that, which understates the entropy of what is loosely bound.", "°C": [200, 300, 400], "forward": {"rev-vdW-DF2_zero_point_change_to_the_top_eV": -0.02, "rev-vdW-DF2_prefactor_over_the_top_at_300_°C_per_s": "1.5e+11", "log10_rate_constant_per_s": {"rev-vdW-DF2": [6.2, 7.1, 7.7], "r²SCAN+rVV10": [5.1, 6.1, 6.9], "optB88-vdW": [6.3, 7.1, 7.7], "RPBE": [-0.3, 1.7, 3.1], "range": [6.6, 5.4, 4.6], "range_without_RPBE": [1.2, 1.0, 0.8]}}, "backward": {"rev-vdW-DF2_zero_point_change_to_the_top_eV": -0.05, "rev-vdW-DF2_prefactor_over_the_top_at_300_°C_per_s": "2.1e+14", "log10_rate_constant_per_s": {"rev-vdW-DF2": [-8.0, -4.1, -1.3], "r²SCAN+rVV10": [-9.3, -5.1, -2.2], "optB88-vdW": [-5.9, -2.3, 0.2], "RPBE": [-4.4, -1.1, 1.3], "range": [4.9, 4.0, 3.5], "range_without_RPBE": [3.4, 2.8, 2.4]}}}, "in_rev-vdW-DF2": {"apart": {"Ta(CH3)3Cl2*": "Cl to 1 Al", "AlCl3*": "Al to 4 Al and 1 Ta; Cl to 1 Al (×2)", "AlCl4*": "Al to 4 Al and 1 Ta; Cl to 1 Al (×4)", "Ta(CH3)3Cl*": "Ta to 4 Al and 1 Ta; C to 1 Al (×3); Cl to 1 Al"}, "along_the_path": {"before": {"parting_Ta1–Cl14_Å": 2.43, "forming_Cl14–Al16_Å": 4.66, "bonded": "Cl to 1 Al (×3); Al to 4 Al and 1 Ta"}, "top": {"eV_against_the_top_on_the_structures_mesh": 0.0, "parting_Ta1–Cl14_Å": 3.3, "forming_Cl14–Al16_Å": 3.0, "bonded": "Ta to 1 Al; Cl to 1 Al (×4); Al to 4 Al and 1 Ta"}, "after": {"eV_against_the_top_on_the_structures_mesh": -0.08, "parting_Ta1–Cl14_Å": 3.91, "forming_Cl14–Al16_Å": 2.4, "bonded": "Ta to 1 Al; Cl to 1 Al (×4); Al to 4 Al and 1 Ta"}}, "at_the_top": {"bonds_to_the_slab_Å": {"Ta1–Al(s)": [2.98], "Cl14–Al(s)": [2.29], "Al16–Ta(s)": [2.71], "Al16–Al(s)": [2.83, 2.92, 2.96, 3.11], "Cl17–Al(s)": [2.46], "Cl18–Al(s)": [2.36], "Cl19–Al(s)": [2.48]}, "own_bonds_Å": {"Ta1–C2": 2.14, "Ta1–C6": 2.15, "Ta1–C10": 2.14, "Ta1–Cl15": 2.29, "Al16–Cl17": 2.31, "Al16–Cl18": 2.42, "Al16–Cl19": 2.31}, "bader_charge_e": -1.94, "bader_charges_e": {"Ta1": 1.89, "C2": -0.45, "C6": -0.47, "C10": -0.48, "Cl14": -0.81, "Cl15": -0.58, "Al16": 1.45, "Cl17": -0.85, "Cl18": -0.86, "Cl19": -0.85}, "work_function_eV": {"clean": 4.01, "with_it": 4.25}, "d_band_centre_of_the_bonded_atoms_when_clean_eV": 0.47, "largest_move_of_a_slab_atom_Å": 0.24, "wavenumbers_cm-1": "39i 25 30 48 55 56 68 80 83 88 114 122 132 136 142 147 158 170 174 180 188 206 219 226 238 253 259 329 358 366 434 453 475 500 535 554 579 581 700 1113 1132 1153 1336 1338 1353 1360 1364 1374 2828 2865 2901 2911 2927 2978 3016 3042 3053", "structure_Å": "Ta1 0.00 0.00 3.09; C2 0.77 -0.68 4.97; H3 1.57 -1.44 4.94; H4 -0.08 -1.10 5.54; H5 1.14 0.20 5.52; C6 -0.72 -1.98 2.67; H7 -0.04 -2.76 2.29; H8 -1.55 -1.85 1.94; H9 -1.17 -2.31 3.62; C10 1.58 1.39 2.72; H11 1.89 1.70 3.74; H12 2.48 1.18 2.13; H13 1.06 2.25 2.26; Cl14 2.70 -1.76 2.40; Cl15 -1.89 1.27 3.37; Al16 5.53 -1.27 1.50; Cl17 5.50 -3.37 2.47; Cl18 7.77 -0.94 2.33; Cl19 5.10 0.78 2.48; Al(s) 0.68 -0.36 0.22; Al(s) 2.84 -2.04 0.13; Ta(s) 5.31 -1.22 -1.20; Al(s) 5.50 1.33 0.09; Al(s) 5.08 -3.78 0.08; Al(s) 7.78 -0.38 0.04"}}, "notes": ["Ta(CH3)3Cl2* is taken as it lands from the gas, with no full bond from its Ta to the slab. A form with one may be much lower, and may be the one in which it lands on another face.", "Whatever has over nine atoms other than H is in a wider cell than the rest. Each energy is taken against its own cell's clean slab."], "run_times": ["a search for a fragment's poses with the learned potential PET-MAD (127 atoms): 844 s on 16 vCPUs (AMD EPYC).", "a search for a step's saddles with the learned potential PET-MAD (131 atoms): 2,677 s on 16 vCPUs (AMD EPYC).", "rev-vdW-DF2 search for a saddle and its ends in our DFT code, with the learned potential PET-MAD choosing the steps (131 atoms): 4,430 s on 16 vCPUs (AMD EPYC).", "rev-vdW-DF2 relaxation of a slab in our DFT code (112 atoms): 74 s on 16 vCPUs (AMD EPYC).", "rev-vdW-DF2 single point on a slab in our DFT code, with a search for lower electronic states, 2 runs (112 atoms): 42 to 577 s each on 16 vCPUs (AMD EPYC).", "r²SCAN+rVV10 single point on a slab in our DFT code, with a search for lower electronic states, 2 runs (112 to 131 atoms): 257 to 314 s each on 16 vCPUs (AMD EPYC).", "optB88-vdW single point on a slab in our DFT code, with a search for lower electronic states, 2 runs (112 to 131 atoms): 103 to 113 s each on 16 vCPUs (AMD EPYC).", "RPBE single point on a slab in our DFT code, with a search for lower electronic states, 2 runs (112 to 131 atoms): 89 to 109 s each on 16 vCPUs (AMD EPYC, Intel Xeon).", "searches for saddles and their ends with a learned potential, and not DFT (131 atoms): 34 s on one shared H100.", "rev-vdW-DF2 single point on a slab in our DFT code, with a search for lower electronic states (131 atoms): 591 s on 32 vCPUs (Intel Xeon).", "rev-vdW-DF2 force constants of an adsorbate by finite differences in our DFT code, 4 runs (131 atoms): 1,471 to 2,148 s each on 16 vCPUs (AMD EPYC, Intel Xeon)."]}